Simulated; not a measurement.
{"formula": "Ga2Se3", "space_group": "Cc", "property": "the band gap in LAK, TASK, mTASK or HLE17, semilocal stand-ins for a hybrid", "method": {"name": "a meta-GGA made for gaps, starting from the crystal as relaxed in r²SCAN", "program": "VASP 6.6.1", "settings": {"functional": "mTASK"}, "run_in": "mTASK", "in_general": "Each meta-GGA is self-consistent on the ground state's structure and magnetic order, without spin–orbit coupling. In our tests against measured gaps, mean errors for s–p semiconductors and wide-gap insulators were: TASK +0.1 and −0.5 eV, mTASK +0.4 and +0.5, LAK −0.2 and −2.4, HLE17 −0.3 and −1.7, and r²SCAN −0.6 and −2.5. All were low for oxides with empty d shells, and TASK averaged −0.7 in oxides and fluorides. VASP gives the levels, and our own scripts find the band edges. Any check in GPAW calls Libxc through a wrapper of our own for LAK and HLE17, and makes some of its PAW files afresh."}, "structure": {"cell": {"a": 6.727, "b": 11.829, "c": 6.696, "beta": 108.6}, "sites": [["Ga", "4a", 0, 0.085, 0], ["Ga", "4a", 0.032, 0.2514, 0.5036], ["Se", "4a", 0.1342, 0.4146, 0.3631], ["Se", "4a", 0.145, 0.2565, 0.8898], ["Se", "4a", 0.1617, 0.0782, 0.3849]], "relaxed_in": "r²SCAN", "starting_structure": "a measured one from the Crystallography Open Database"}, "values": {"band_gap_in_mTASK_in_eV": 2.55, "excess_of_the_least_direct_gap_over_the_band_gap_in_mTASK_in_eV": 0}, "notes_on_the_results": {"notes": ["Band gap in mTASK, by VASP, on the structure that r²SCAN gave: 2.55 eV, direct, at Γ.", "Band gap in r²SCAN itself, by our DFT code in the ground state: 1.62 eV, direct, at Γ."]}, "run_times": {"this_calculation": ["VASP, mTASK ground state and band-edge search (10 atoms, 36 k-points): 3.1 min on 16 vCPUs (Intel Xeon)."]}}